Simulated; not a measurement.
{"series": "Ions by the loss of O from ReOₙ, in the gas", "what_changes": "the number of O ligands, n", "about": "These values are gathered from the members' own records, and the series may have further members that aren't given here. A pair of members is compared in the methods that have both. The methods disagree on it if two put it in opposite orders, each by more than any stated margin, and it's otherwise too close to tell if one is within that margin. Signs are counted likewise. A percentage is null where the mean size is within the margin. Agreement between methods doesn't show that they're right.", "quantities": [{"quantity": "the threshold at 0 K of dissociative attachment, with the electron on what is lost, in eV", "methods_and_checks": ["A threshold is the least energy that an electron has to bring for the parts at rest, with no barrier or resonance calculated, and a negative one means that the step gives out energy. Single points in PySCF, in a triple-zeta basis with diffuse functions (quadruple zeta for CCSD(T)), on ωB97X-D3(BJ) structures, with a shared spin–orbit shift and, unless the value is vertical, zero-point energy. A member may never have been made. Each ion has the lowest form that any start reached. Other isomers weren't searched for, and may lie lower. Thresholds of attachment aren't checked against measurements."], "members": [{"member": "e⁻ + ReO → Re + O⁻", "note": "The methods disagree on the spin of ReO: the doublet is lower in r²SCAN-D4, by up to 0.04 eV. The relaxed ReO is taken as the quartet in every method. The methods disagree on the spin of ReO: the sextet is lower in PBE0-D3(BJ) and r²SCAN-D4, by up to 0.15 eV. The relaxed ReO is taken as the quartet in every method. Its own record has more doubts.", "ωB97M-V": 3.3, "PBE0-D3(BJ)": 3.6, "r²SCAN-D4": 4.02, "B2GP-PLYP-D3(BJ)": 3.7, "CCSD(T)": 3.48}, {"member": "e⁻ + ReO2 → ReO + O⁻", "note": "The methods disagree on the spin of ReO: the doublet is lower in r²SCAN-D4, by up to 0.04 eV. The relaxed ReO is taken as the quartet in every method. The methods disagree on the spin of ReO: the sextet is lower in PBE0-D3(BJ) and r²SCAN-D4, by up to 0.15 eV. The relaxed ReO is taken as the quartet in every method. Its own record has more doubts.", "ωB97M-V": 5.16, "PBE0-D3(BJ)": 5.5, "r²SCAN-D4": 5.79, "B2GP-PLYP-D3(BJ)": 5.61, "CCSD(T)": 5.41}, {"member": "e⁻ + ReO3 → ReO2 + O⁻", "ωB97M-V": 4.9, "PBE0-D3(BJ)": 5.02, "r²SCAN-D4": 5.33, "B2GP-PLYP-D3(BJ)": 5.36, "CCSD(T)": 5.12}], "agreement": {"margin": 0.05, "all methods": {"on_each_member's_sign": {"agree": 3, "disagree": 0}, "on_each_pair's_order": {"agree": 3, "disagree": 0}}, "PBE0-D3(BJ) against ωB97M-V": {"on_each_member's_sign": {"agree": 3, "disagree": 0}, "on_each_pair's_order": {"agree": 3, "disagree": 0}, "mean_difference": 0.253, "mean_absolute_difference_as_percent_of_the_mean_size": 5.7, "mean_absolute_difference_in_changes_between_members_as_percent_of_their_mean_size": 11.8}, "r²SCAN-D4 against ωB97M-V": {"on_each_member's_sign": {"agree": 3, "disagree": 0}, "on_each_pair's_order": {"agree": 3, "disagree": 0}, "mean_difference": 0.593, "mean_absolute_difference_as_percent_of_the_mean_size": 13.3, "mean_absolute_difference_in_changes_between_members_as_percent_of_their_mean_size": 15.6}, "B2GP-PLYP-D3(BJ) against ωB97M-V": {"on_each_member's_sign": {"agree": 3, "disagree": 0}, "on_each_pair's_order": {"agree": 3, "disagree": 0}, "mean_difference": 0.437, "mean_absolute_difference_as_percent_of_the_mean_size": 9.8, "mean_absolute_difference_in_changes_between_members_as_percent_of_their_mean_size": 3.2}, "CCSD(T) against ωB97M-V": {"on_each_member's_sign": {"agree": 3, "disagree": 0}, "on_each_pair's_order": {"agree": 3, "disagree": 0}, "mean_difference": 0.217, "mean_absolute_difference_as_percent_of_the_mean_size": 4.9, "mean_absolute_difference_in_changes_between_members_as_percent_of_their_mean_size": 3.8}}}, {"quantity": "the threshold at 0 K of dissociative ionisation, in eV", "methods_and_checks": ["A threshold is the least energy that an electron has to bring for the parts at rest, with no barrier or resonance calculated, and a negative one means that the step gives out energy. Single points in PySCF, in a triple-zeta basis with diffuse functions (quadruple zeta for CCSD(T)), on ωB97X-D3(BJ) structures, with a shared spin–orbit shift and, unless the value is vertical, zero-point energy. A member may never have been made. Each ion has the lowest form that any start reached. Other isomers weren't searched for, and may lie lower. The check that follows covers only the members that are marked as within it. On 16 measured thresholds of dissociative ionisation (of halomethanes, three hydrides and three carbonyls), ωB97M-V is off by a mean of 0.25 eV (2.1%), which passes the limit of 3% that was set beforehand, as do its trends."], "members": [{"member": "e⁻ + ReO → Re⁺ + O + 2 e⁻", "note": "The methods disagree on the spin of ReO: the doublet is lower in r²SCAN-D4, by up to 0.04 eV. The relaxed ReO is taken as the quartet in every method. The methods disagree on the spin of ReO: the sextet is lower in PBE0-D3(BJ) and r²SCAN-D4, by up to 0.15 eV. The relaxed ReO is taken as the quartet in every method. Its own record has more doubts."}, {"member": "e⁻ + ReO2 → ReO⁺ + O + 2 e⁻", "note": "The methods disagree on the spin of ReO⁺: the triplet is lower in B2GP-PLYP-D3(BJ), by up to 0.37 eV. The relaxed ReO⁺ is taken as the quintet in every method. The methods disagree on the spin of ReO⁺: the singlet is lower in B2GP-PLYP-D3(BJ), by up to 0.14 eV. The relaxed ReO⁺ is taken as the quintet in every method. Its own record has more doubts.", "ωB97M-V": 15.16, "PBE0-D3(BJ)": 15.11, "r²SCAN-D4": 15.51, "B2GP-PLYP-D3(BJ)": 15.66, "CCSD(T)": 15.2}, {"member": "e⁻ + ReO3 → ReO2⁺ + O + 2 e⁻", "note": "The singlet of ReO2⁺ lies too close to its triplet to be sure of its spin.", "ωB97M-V": 15.71, "PBE0-D3(BJ)": 15.68, "r²SCAN-D4": 15.99, "B2GP-PLYP-D3(BJ)": 15.69, "CCSD(T)": 15.7}]}, {"quantity": "the threshold at 0 K of dissociative attachment, with the electron on what remains, in eV", "methods_and_checks": ["A threshold is the least energy that an electron has to bring for the parts at rest, with no barrier or resonance calculated, and a negative one means that the step gives out energy. Single points in PySCF, in a triple-zeta basis with diffuse functions (quadruple zeta for CCSD(T)), on ωB97X-D3(BJ) structures, with a shared spin–orbit shift and, unless the value is vertical, zero-point energy. A member may never have been made. Each ion has the lowest form that any start reached. Other isomers weren't searched for, and may lie lower. Thresholds of attachment aren't checked against measurements."], "members": [{"member": "e⁻ + ReO2 → ReO⁻ + O", "ωB97M-V": 4.93, "PBE0-D3(BJ)": 5.2, "r²SCAN-D4": 5.67, "B2GP-PLYP-D3(BJ)": 5.42, "CCSD(T)": 5.17}, {"member": "e⁻ + ReO3 → ReO2⁻ + O", "ωB97M-V": 3.76, "PBE0-D3(BJ)": 4.03, "r²SCAN-D4": 4.54, "B2GP-PLYP-D3(BJ)": 4.29, "CCSD(T)": 4.05}], "agreement": {"margin": 0.05, "all methods": {"on_each_member's_sign": {"agree": 2, "disagree": 0}, "on_each_pair's_order": {"agree": 1, "disagree": 0}}, "PBE0-D3(BJ) against ωB97M-V": {"on_each_member's_sign": {"agree": 2, "disagree": 0}, "on_each_pair's_order": {"agree": 1, "disagree": 0}, "mean_difference": 0.27, "mean_absolute_difference_as_percent_of_the_mean_size": 6.2, "mean_absolute_difference_in_changes_between_members_as_percent_of_their_mean_size": 0.0}, "r²SCAN-D4 against ωB97M-V": {"on_each_member's_sign": {"agree": 2, "disagree": 0}, "on_each_pair's_order": {"agree": 1, "disagree": 0}, "mean_difference": 0.76, "mean_absolute_difference_as_percent_of_the_mean_size": 17.5, "mean_absolute_difference_in_changes_between_members_as_percent_of_their_mean_size": 3.4}, "B2GP-PLYP-D3(BJ) against ωB97M-V": {"on_each_member's_sign": {"agree": 2, "disagree": 0}, "on_each_pair's_order": {"agree": 1, "disagree": 0}, "mean_difference": 0.51, "mean_absolute_difference_as_percent_of_the_mean_size": 11.7, "mean_absolute_difference_in_changes_between_members_as_percent_of_their_mean_size": 3.4}, "CCSD(T) against ωB97M-V": {"on_each_member's_sign": {"agree": 2, "disagree": 0}, "on_each_pair's_order": {"agree": 1, "disagree": 0}, "mean_difference": 0.265, "mean_absolute_difference_as_percent_of_the_mean_size": 6.1, "mean_absolute_difference_in_changes_between_members_as_percent_of_their_mean_size": 4.3}}}]}